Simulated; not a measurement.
{"formula": "Na2UBr6", "space_group": "P-3m1", "property": "electric field gradients and quadrupole couplings", "method": {"name": "r²SCAN+U (U = 1 eV on uranium)", "program": "dft", "known_error": "In our tests on 74 crystals, none a known magnet or with a U, 83 quadrupole couplings lay typically 10% from the measured ones, but small ones can be far off, and in four salts with nearly degenerate d orbitals Fe's Mössbauer splittings were mostly 1.6 to 3 times too large."}, "notes": ["The gradients are for atoms at rest. Vzz is the tensor's principal value of largest size. A coupling is the size of eQVzz/h, for the isotope's tabulated quadrupole moment Q (Stone, IAEA, INDC(NDS)-0833, 2021). A site's number counts its element's sites in the structure's order.", "Spin–orbit coupling is left out, which can move the gradients at and beside U. In our tests it moved some heavy elements' by next to nothing, and Bi's in Bi₂Se₃ by over half.", "The remaining notes are on the crystal's structure and ground state.", "A real form can lie above another if it is made at high pressure or temperature. DFT can also misrank two forms, as r²SCAN puts rutile above anatase, and hcp Co above bcc.", "The ground state's moments on uranium are the spins alone, without the orbital moments that spin–orbit coupling brings. The real moments on uranium, and their order, may be quite different, or they may vanish.", "In our tests on UO₂, CeO₂ and CeF₃, the gap in r²SCAN+U was about 1 to 3 eV too narrow (against the measured gaps in Chen and Kaltsoyannis, J. Phys. Chem. C 126, 11426, 2022; Lukens et al., Chemical Science, 2023; and Itoh et al., Journal of Luminescence, 2009).", "With spin–orbit coupling a gap in r²SCAN+U is usually too narrow, so it needn't be nearer the real one than the gap without.", "r²SCAN+U can choose the wrong magnetic order, or give one to a crystal that really has none."], "caution": "Some of these results are doubtful; see the notes after them.", "structure": {"cell": {"a": 12.527, "c": 6.575}, "sites": [["Na", "6g", 0.3378, 0, 0], ["U", "1a", 0, 0, 0], ["U", "2d", "1/3", "2/3", 0.4994], ["Br", "6i", 0.1067, 0.8933, 0.239], ["Br", "6i", 0.2272, 0.7728, 0.7395], ["Br", "6i", 0.4393, 0.5607, 0.2559]], "relaxed_in": "r²SCAN+U (U = 1 eV on uranium)", "starting_structure": "a measured one from the Crystallography Open Database"}, "values": {"sites": {"Na": {"Vzz_1e21_V_per_m2": 0.177, "asymmetry": 1.0, "isotope": "23Na", "quadrupole_coupling_size_MHz": 0.445, "highest_NQR_line_MHz": 0.257}, "U1": {"Vzz_1e21_V_per_m2": null}, "U2": {"Vzz_1e21_V_per_m2": null}, "Br1": {"Vzz_1e21_V_per_m2": 7.48, "asymmetry": 0.15, "Vzz_axis": "towards a neighbouring U", "isotope": "79Br", "quadrupole_coupling_size_MHz": 55.9, "highest_NQR_line_MHz": 28.0}, "Br2": {"Vzz_1e21_V_per_m2": 12.3, "asymmetry": 0.39, "Vzz_axis": "towards a neighbouring U", "isotope": "79Br", "quadrupole_coupling_size_MHz": 91.6, "highest_NQR_line_MHz": 47.0}, "Br3": {"Vzz_1e21_V_per_m2": 13.2, "asymmetry": 0.37, "Vzz_axis": "towards a neighbouring U", "isotope": "79Br", "quadrupole_coupling_size_MHz": 98.2, "highest_NQR_line_MHz": 50.2}}}, "ground_state": {"method": "r²SCAN+U", "program": "dft", "energy_above_hull_meV_per_atom": 10, "magnetic_order": "ferromagnetic", "kind_of_order_is_decided_in_this_method": false}, "notes_on_the_results": {"notes": ["In 10²¹ V/m², Vzz comes out as −10.8 (asymmetry 0.66) at U1 and +8.38 (asymmetry 0.01) at U2. That isn't given as a value, since the f shell may be partly filled, and this calculation can't be relied on for which of its orbitals are filled.", "By Löwdin's projections, Br1's p orbital along the axis of Vzz holds 1.72 electrons, and the two across it 1.84 each on average; Br2's p orbital along the axis of Vzz holds 1.72 electrons, and the two across it 1.86 each on average; Br3's p orbital along the axis of Vzz holds 1.72 electrons, and the two across it 1.86 each on average. These counts move charge from anions to cations, so they compare only between sites with like neighbours, and to about 0.03 electron. In our tests an imbalance of under 0.2 electron followed the gradient poorly.", "The gradients are those of the magnetic state, whose order, uneven filling of the orbitals or slight distortion can give a site a gradient or an asymmetry that the structure's symmetry forbids. Where it makes a site's atoms differ, the largest is given. Vzz runs from +0.15 to +0.18 at Na. An NQR line leaves out the hyperfine field of that order, which would split it.", "Where the asymmetry is near 1, Vzz's sign and axis say little.", "The remaining notes are on the crystal's structure and ground state.", "The crystal lies 10 meV per atom above another structure of this formula, one built by analogy with a form of Li₂UBr₆, in space group P-31m.", "The magnetic order is undecided, since the lowest states are too close to rank with confidence.", "An order of the f orbitals shifts atoms by up to 0.02 Å, which is averaged out in the structure that is given.", "The electrons with a U may settle in several states, and this is the lowest that a search found in this cell."]}, "run_times": {"this_property": ["r²SCAN+U single point with electric field gradients (27 atoms, 48 k-points, spin-polarised): 75 s on 16 vCPUs (AMD EPYC).", "r²SCAN+U single point (27 atoms, 48 k-points, spin-polarised): 98 s on 16 vCPUs (AMD EPYC).", "Together these used 46 vCPU-minutes."]}}